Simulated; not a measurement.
{"formula": "C30H22N4O8", "space_group": "P-1", "property": "orbital make-up of the electronic states", "method": {"name": "r²SCAN+rVV10, with Löwdin's projections of the states", "program": "our DFT code", "known_error": "In our tests on 61 crystals, our DFT code and VASP agreed within 0.05 eV on a centre and 1 point on a share nine times in ten, but another choice of orbitals often changes a share by 10 to 60% of itself, and typically moves a centre by 0.1 eV, or by 0.3 for an early metal's d and 0.7 for a metal's p."}, "notes": ["Our DFT code projects the states on free atoms' orbitals, made orthogonal by Löwdin's method, and our own script averages over energy, so counts and shares are approximate.", "A shell's centre is the mean energy of the middle 80% of its filled states, over all its element's atoms, and its marks are the means around their 10% and 90% points. Its count includes its share of the bonds, so a formally empty shell has one too.", "Energies are from the valence-band top, and states are counted down to −12 eV. A shell may have gaps between its marks, so its centre is a mean and needn't be a level. Weight in a distant band can pull a mark far out, and the centre too.", "The shares of the highest filled and the lowest empty state are means over any states that are degenerate with them. Those within 0.3 eV can differ, since a flatter band nearby can outweigh that state.", "The rest of the states lies in shells that aren't named, such as most elements' outer s, or in no orbital, as between the atoms.", "The remaining notes are on the crystal's structure and ground state.", "In a crystal of molecules, the gap in r²SCAN+rVV10 was typically 35 to 45% narrower than by G₀W₀ in our tests."], "caution": "Some of these results are doubtful; see the notes after them.", "structure": {"cell": {"a": 7.255, "b": 9.315, "c": 9.998, "alpha": 66.59, "beta": 73.66, "gamma": 78.54}, "sites": [["C", "2i", 0.0875, 0.0787, 0.351], ["C", "2i", 0.11, 0.9404, 0.6087], ["C", "2i", 0.1343, 0.7828, 0.2138], ["C", "2i", 0.1537, 0.6933, 0.3577], ["C", "2i", 0.1744, 0.1763, 0.193], ["C", "2i", 0.1965, 0.0187, 0.4595], ["C", "2i", 0.2023, 0.5029, 0.6604], ["C", "2i", 0.226, 0.4097, 0.803], ["C", "2i", 0.2261, 0.8831, 0.7273], ["C", "2i", 0.2539, 0.5428, 0.3902], ["C", "2i", 0.277, 0.4459, 0.5439], ["C", "2i", 0.3043, 0.5823, 0.1308], ["C", "2i", 0.3291, 0.4875, 0.2723], ["C", "2i", 0.3736, 0.2942, 0.5792], ["C", "2i", 0.3902, 0.2085, 0.7256], ["H", "2i", 0.0573, 0.8994, 0.1826], ["H", "2i", 0.0895, 0.7433, 0.4431], ["H", "2i", 0.1238, 0.6177, 0.6454], ["H", "2i", 0.1673, 0.4504, 0.8955], ["H", "2i", 0.1918, 0.7992, 0.9904], ["H", "2i", 0.3236, 0.1685, 0.0029], ["H", "2i", 0.3485, 0.0363, 0.4286], ["H", "2i", 0.3542, 0.545, 0.0361], ["H", "2i", 0.4073, 0.3723, 0.2877], ["H", "2i", 0.4392, 0.242, 0.4951], ["H", "2i", 0.4637, 0.0905, 0.7565], ["O", "2i", 0.1259, 0.3174, 0.1439], ["O", "2i", 0.1331, 0.8964, 0.8511], ["O", "2i", 0.303, 0.0993, 0.1175], ["O", "2i", 0.3979, 0.831, 0.6976], ["N", "2i", 0.2111, 0.7262, 0.104], ["N", "2i", 0.3187, 0.2649, 0.8358]], "relaxed_in": "r²SCAN+rVV10", "starting_structure": "a measured one from the Crystallography Open Database"}, "values": {"filled_shells": {"C 2p": {"electrons_per_atom": 2.6, "centre_eV": -4.98, "lower_mark_eV": -9.5, "upper_mark_eV": -1.2}, "H 1s": {"electrons_per_atom": 0.6, "centre_eV": -6.18, "lower_mark_eV": -10.1, "upper_mark_eV": -3.2}, "O 2p": {"electrons_per_atom": 4.7, "centre_eV": -3.0, "lower_mark_eV": -7.3, "upper_mark_eV": -0.3}, "N 2p": {"electrons_per_atom": 3.5, "centre_eV": -5.27, "lower_mark_eV": -10.6, "upper_mark_eV": -1.1}}, "shares_within_0.3_eV_of_the_valence_band_top_percent": {"O 2p": 76, "C 2p": 20, "N 2p": 1, "the rest": 3}, "shares_within_0.3_eV_of_the_conduction_band_bottom_percent": {"C 2p": 71, "N 2p": 25, "the rest": 3}, "shares_of_the_highest_filled_state_percent": {"O 2p": 74, "C 2p": 22, "N 2p": 1, "the rest": 2}, "shares_of_the_lowest_empty_state_percent": {"C 2p": 70, "N 2p": 26, "O 2p": 1, "the rest": 4}}, "ground_state": {"method": "r²SCAN+rVV10", "program": "our DFT code", "energy_above_hull_meV_per_atom": 215, "magnetic_order": "none"}, "notes_on_the_results": {"notes": ["What a shell has below the lowest energy that is counted, as in the 2s bands of N, O and F, is left out, so its count can be short. That limit may run through a band here, so the marks and centres of H 1s and N 2p may depend on it."]}, "run_times": {"this_property": ["Our DFT code, r²SCAN+rVV10 single point with density of states (64 atoms, 36 k-points, 392-point k-mesh for the density of states): 5.3 min on 16 vCPUs (Intel Xeon)."]}}